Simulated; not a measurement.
{"formula": "La3RuIn", "space_group": "P6_3/mmc", "property": "orbital make-up of the electronic states", "method": {"name": "r²SCAN, with Löwdin's projections of the states", "program": "our DFT code", "known_error": "In our tests on 61 crystals, our DFT code and VASP agreed within 0.05 eV on a centre and 1 point on a share nine times in ten, but another choice of orbitals often changes a share by 10 to 60% of itself, and typically moves a centre by 0.1 eV, or by 0.3 for an early metal's d and 0.7 for a metal's p."}, "notes": ["Our DFT code projects the states on free atoms' orbitals, made orthogonal by Löwdin's method, and our own script averages over energy, so counts and shares are approximate.", "A shell's centre is the mean energy of the middle 80% of its filled states, over all its element's atoms, and its marks are the means around their 10% and 90% points. Its count includes its share of the bonds, so a formally empty shell has one too.", "Energies are from the Fermi level, and states are counted down to −12 eV, or −17 for La 5d, In 5s and In 5p. A shell may have gaps between its marks, so its centre is a mean and needn't be a level. Weight in a distant band can pull a mark far out, and the centre too.", "Densities of states are of both spins, and are converged to about 5%, except beside narrow peaks and in dips. Those at the Fermi level are averaged over about 0.1 eV, so beside a steep edge they take in its tail.", "The rest of the states lies in shells that aren't named, such as most elements' outer s, or in no orbital, as between the atoms. Most metals' empty p shells aren't projected on, so their neighbours' counts and shares take in part of that weight.", "The d shell of La is wide enough to take in part of the neighbours' states, so its weight in the filled states and at the Fermi level can be too high.", "The f shell of La is empty in the free atom, so its count is mixed in from other states, and its weight in the filled states and at the Fermi level depends much on the projection.", "These states are calculated without spin–orbit coupling, which would split In 5p."], "values": {"filled_shells": {"La 5d": {"electrons_per_atom": 2.1, "centre_eV": -1.64, "lower_mark_eV": -3.9, "upper_mark_eV": -0.3}, "La 4f": {"electrons_per_atom": 0.2, "centre_eV": -1.37, "lower_mark_eV": -2.9, "upper_mark_eV": -0.2}, "Ru 4d": {"electrons_per_atom": 7.3, "centre_eV": -2.2, "lower_mark_eV": -3.2, "upper_mark_eV": -1.1}, "In 5s": {"electrons_per_atom": 1.3, "centre_eV": -5.06, "lower_mark_eV": -5.3, "upper_mark_eV": -3.9}, "In 5p": {"electrons_per_atom": 2.2, "centre_eV": -0.98, "lower_mark_eV": -2.2, "upper_mark_eV": -0.2}}, "states_at_the_fermi_level_per_eV_per_atom": 0.49, "mean_states_per_eV_per_atom_in_ranges_from_the_fermi_level": {"−1.5 to 0 eV": 0.96, "−0.3 to 0 eV": 0.75, "0 to 0.3 eV": 0.43, "0 to 1.5 eV": 0.93}, "shares_at_the_fermi_level_percent": {"La 5d": 59, "In 5p": 20, "Ru 4d": 8, "La 4f": 6, "the rest": 6}, "states_at_the_fermi_level_per_eV_per_atom_of_its_element": {"La 5d": 0.48, "La 4f": 0.051, "Ru 4d": 0.2, "In 5s": 0.009, "In 5p": 0.48}}, "structure": {"cell": {"a": 7.632, "c": 5.97}, "sites": [["La", "6h", 0.8205, 0.641, 0.25], ["Ru", "2a", 0, 0, 0], ["In", "2c", "1/3", "2/3", 0.25]], "relaxed_in": "r²SCAN", "starting_structure": "a calculated one from the Open Quantum Materials Database"}, "ground_state": {"method": "r²SCAN", "program": "our DFT code", "energy_above_hull_meV_per_atom": 0, "magnetic_order": "none"}, "notes_on_the_results": {"notes": ["Within 1.5 eV of the Fermi level the density of states, per eV and atom and averaged over about 0.1 eV, is highest (1.60) at +1.25 eV. Within 1.5 eV of the Fermi level it is lowest (0.43) at +0.05 eV."]}, "run_times": {"this_property": ["Our DFT code, r²SCAN single point with density of states (10 atoms, 6×6×6 k-mesh, 1,100-point k-mesh for the density of states): 21 s on 16 vCPUs (AMD EPYC)."]}}